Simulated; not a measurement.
{"formula": "Au3Sn4As", "space_group": "Cmmm", "property": "orbital make-up of the electronic states", "method": {"name": "r²SCAN, with Löwdin's projections of the states", "program": "our DFT code", "known_error": "In our tests on 61 crystals, our DFT code and VASP agreed within 0.05 eV on a centre and 1 point on a share nine times in ten, but another choice of orbitals often changes a share by 10 to 60% of itself, and typically moves a centre by 0.1 eV, or by 0.3 for an early metal's d and 0.7 for a metal's p."}, "notes": ["Our DFT code projects the states on free atoms' orbitals, made orthogonal by Löwdin's method, and our own script averages over energy, so counts and shares are approximate.", "A shell's centre is the mean energy of the middle 80% of its filled states, over all its element's atoms, and its marks are the means around their 10% and 90% points. Its count includes its share of the bonds, so a formally empty shell has one too.", "Energies are from the Fermi level, and states are counted down to −12 eV, or −17 for Sn 5s, Sn 5p, As 4s and As 4p. A shell may have gaps between its marks, so its centre is a mean and needn't be a level. Weight in a distant band can pull a mark far out, and the centre too.", "Densities of states are of both spins, and are converged to about 5%, except beside narrow peaks and in dips. Those at the Fermi level are averaged over about 0.1 eV, so beside a steep edge they take in its tail.", "The rest of the states lies in shells that aren't named, such as most elements' outer s, or in no orbital, as between the atoms. Most metals' empty p shells aren't projected on, so their neighbours' counts and shares take in part of that weight.", "These states are calculated without spin–orbit coupling, which would split Au 5d and Sn 5p."], "values": {"filled_shells": {"Au 5d": {"electrons_per_atom": 9.6, "centre_eV": -4.85, "lower_mark_eV": -5.9, "upper_mark_eV": -3.7}, "Sn 5s": {"electrons_per_atom": 1.7, "centre_eV": -6.87, "lower_mark_eV": -9.7, "upper_mark_eV": -1.6}, "Sn 5p": {"electrons_per_atom": 2.4, "centre_eV": -3.45, "lower_mark_eV": -7.8, "upper_mark_eV": -0.5}, "As 4s": {"electrons_per_atom": 1.7, "centre_eV": -10.84, "lower_mark_eV": -12.4, "upper_mark_eV": -5.2}, "As 4p": {"electrons_per_atom": 3.5, "centre_eV": -3.37, "lower_mark_eV": -7.9, "upper_mark_eV": -0.9}}, "states_at_the_fermi_level_per_eV_per_atom": 0.41, "mean_states_per_eV_per_atom_in_ranges_from_the_fermi_level": {"−1.5 to 0 eV": 0.4, "−0.3 to 0 eV": 0.45, "0 to 0.3 eV": 0.36, "0 to 1.5 eV": 0.41}, "shares_at_the_fermi_level_percent": {"Sn 5p": 57, "As 4p": 13, "Sn 5s": 11, "Au 5d": 7, "As 4s": 1, "the rest": 11}, "states_at_the_fermi_level_per_eV_per_atom_of_its_element": {"Au 5d": 0.081, "Sn 5s": 0.089, "Sn 5p": 0.47, "As 4s": 0.034, "As 4p": 0.42}}, "structure": {"cell": {"a": 8.279, "b": 11.415, "c": 3.918}, "sites": [["Au", "2a", 0, 0, 0], ["Au", "4f", 0.25, 0.25, 0.5], ["Sn", "4h", 0.2505, 0, 0.5], ["Sn", "4i", 0, 0.2503, 0], ["As", "2b", 0.5, 0, 0]], "relaxed_in": "r²SCAN", "starting_structure": "a calculated one from the Alexandria database"}, "ground_state": {"method": "r²SCAN", "program": "our DFT code", "energy_above_hull_meV_per_atom": 35, "magnetic_order": "none"}, "notes_on_the_results": {"notes": ["Within 1.5 eV of the Fermi level the density of states, per eV and atom and averaged over about 0.1 eV, is highest (0.47) at +1.25 eV. Within 1.5 eV of the Fermi level it is lowest (0.33) at −0.85 eV."]}, "run_times": {"this_property": ["Our DFT code, r²SCAN single point with density of states (8 atoms, 324 k-points, 1,700-point k-mesh for the density of states): 28 s on 16 vCPUs (AMD EPYC)."]}}